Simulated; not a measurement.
{"formula": "Cs2LiAgF6", "space_group": "P-3m1", "property": "band gap", "method": {"name": "HSE06, without phonons or spin–orbit coupling", "program": "dft", "known_error": "We have no test on such magnets, and in our tests on 44 magnetic insulators of 3d metals HSE06 missed the measured gap by 0.7 eV on average."}, "notes": ["The least direct gap is taken within one spin.", "The remaining notes are on the crystal's structure and ground state.", "r²SCAN can choose the wrong magnetic order, or give one to a crystal that really has none."], "caution": "The crystal's structure or ground state is in some doubt; see the notes after the results.", "values": {"band_gap_eV": 2.98, "gap_type": "between opposite spins", "valence_top_at": "Γ", "conduction_bottom_at": "L", "least_direct_gap_eV": 3.98, "least_direct_gap_at": "A"}, "structure": {"cell": {"a": 6.258, "c": 5.26}, "sites": [["Cs", "2d", "1/3", "2/3", 0.2281], ["Li", "1a", 0, 0, 0], ["Ag", "1b", 0, 0, 0.5], ["F", "6i", 0.1465, 0.8535, 0.7548]], "relaxed_in": "r²SCAN", "starting_structure": "a calculated one, made by putting other elements into a structure from the Materials Project or the Crystallography Open Database and relaxing it with the learned potential PET-OMat"}, "ground_state": {"method": "r²SCAN", "program": "dft", "energy_above_hull_meV_per_atom": 19, "band_gap_eV": 1.46, "magnetic_order": "ferromagnetic", "kind_of_order_is_decided_in_this_method": false}, "notes_on_the_results": {"notes": ["The valence top is in the majority spin, and the conduction bottom in the other.", "The remaining notes are on the crystal's structure and ground state.", "The magnetic order is undecided, since the lowest states are too close to rank with confidence."]}, "run_times": {"this_property": ["HSE06 single point (10 atoms, 48 k-points, spin-polarised): 17 s on 16 vCPUs (Intel Xeon)."]}}